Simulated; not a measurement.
{"formula": "Ni(NH3)2C2O4", "space_group": "C2/c", "property": "band gap", "method": {"name": "HSE06, without phonons or spin–orbit coupling", "program": "dft", "known_error": "In our tests on 44 magnetic insulators of 3d metals, HSE06 missed the measured gap, mostly an edge of absorption, by 0.7 eV on average, and was usually too wide."}, "notes": ["HSE06's band edges were sought on its k-mesh, at points where the ground state's bands lie at or near their edges, and where its own levels pointed to a narrower gap. So a place that symmetry doesn't fix is usually taken from those bands, and is only rough.", "Excitations within a partly filled d shell can absorb light far below this gap.", "Coordinates of k are in the reciprocal axes of the conventional cell.", "The remaining notes are on the crystal's structure and ground state.", "r²SCAN+U+rVV10 can choose the wrong magnetic order, or give one to a crystal that really has none."], "caution": "The crystal's structure or ground state is in some doubt; see the notes after the results.", "structure": {"cell": {"a": 13.055, "b": 6.725, "c": 8.651, "beta": 128.77}, "sites": [["Ni", "4e", 0, 0.2431, 0.25], ["C", "8f", 0.0589, 0.0587, 0.5893], ["O", "8f", 0.0932, 0.2128, 0.549], ["O", "8f", 0.1116, -0.0068, 0.7592], ["N", "8f", 0.1409, 0.441, 0.3093], ["H", "8f", 0.1126, 0.4422, 0.7151], ["H", "8f", 0.1941, 0.5013, 0.9487], ["H", "8f", 0.2084, 0.3636, 0.31]], "relaxed_in": "r²SCAN+U+rVV10 (U = 2.4 eV on Ni)", "starting_structure": "a measured one from the Crystallography Open Database"}, "values": {"band_gap_eV": 4.31, "gap_type": "indirect", "valence_top_at": "zone-boundary point k = (1, 0, −0.5)", "conduction_bottom_at": "zone-boundary point k = (0.5, 0.5, 0)", "least_direct_gap_eV": 4.45, "least_direct_gap_at": "near k = (0.59, 0, −0.15)", "sizes_of_the_largest_moments_within_atomic_spheres_μB": {"Ni": 1.71}}, "ground_state": {"method": "r²SCAN+U+rVV10", "program": "dft", "energy_above_hull_meV_per_atom": 37, "band_gap_eV": 3.07, "magnetic_order": "antiferromagnetic"}, "notes_on_the_results": {"notes": ["The remaining notes are on the crystal's structure and ground state.", "The lowest calculated mixture of competing phases rests on the fitted energy of Ni, with which that metal's compounds are usually off by 0.1 eV for each of its atoms, and seldom by over 0.3. Alloys and other metal-rich compounds of Ni are left out in r²SCAN+U+rVV10, and one of them might lower the mixture."]}, "run_times": {"this_property": ["HSE06 single point with band energies (30 atoms, 3×3×3 k-mesh, bands at 6 k-points, spin-polarised): 68 s on 16 vCPUs (AMD EPYC)."]}}